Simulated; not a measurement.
{"formula": "Rb3CuHg2Cl8", "space_group": "P-3m1", "property": "spin–orbit splittings at the band edges", "method": {"name": "r²SCAN with spin–orbit coupling", "program": "dft", "known_error": "In our tests on 11 semiconductors with no atom heavier than tellurium, r²SCAN's split-off energies were typically 5% under the measured ones (in Carrier and Wei, arXiv:cond-mat/0403409), while its gaps are usually too narrow, and its spin splittings have had only one test against measurement (Sakano et al., arXiv:1205.3005)."}, "notes": ["The bands, and so the gap, were made self-consistent with spin–orbit coupling, with no atom moved.", "The crystal has an inversion, which with time reversal keeps every level twofold, so no band's spins are split.", "The remaining notes are on the crystal's structure and ground state.", "r²SCAN binds monovalent Cu in halides too weakly against divalent Cu and the metal, by 0.3 to 0.5 eV for each Cu atom in our tests against measurement. So it makes the real CuCl, CuBr and CuI unstable, and halides with less Cu too stable.", "r²SCAN+rVV10 puts Cu's and Ag's filled d levels too high, so such a compound's gap is typically 1 to 2 eV too narrow, and can close."], "values": {"r²SCAN_gap_without_the_coupling_eV": 0.61, "r²SCAN_gap_with_the_coupling_eV": 0.59, "valence_top_at": "Γ", "conduction_bottom_at": "Γ", "valence_spin_splitting_meV": 0, "valence_spin_splitting_coefficient_α_eV_Å": 0, "conduction_spin_splitting_meV": 0, "conduction_spin_splitting_coefficient_α_eV_Å": 0}, "structure": {"cell": {"a": 7.081, "c": 9.374}, "sites": [["Rb", "1a", 0, 0, 0], ["Rb", "2d", "1/3", "2/3", 0.3972], ["Cu", "1b", 0, 0, 0.5], ["Hg", "2d", "1/3", "2/3", 0.81], ["Cl", "2d", "1/3", "2/3", 0.0664], ["Cl", "6i", 0.1564, 0.8436, 0.6659]], "relaxed_in": "r²SCAN+rVV10", "starting_structure": "a calculated one from the Alexandria database"}, "ground_state": {"method": "r²SCAN+rVV10", "program": "dft", "energy_above_hull_meV_per_atom": 72, "magnetic_order": "none"}, "notes_on_the_results": {"notes": ["Without the coupling, neither edge is a threefold level that lies clear of the other bands, so no split-off energy is given."]}, "run_times": {"this_property": ["r²SCAN single point, 2 runs (14 atoms): 5 s (36 k-points) and 8 s (108 k-points) on 4 vCPUs (AMD EPYC).", "r²SCAN single point with band energies (14 atoms, 72 k-points, bands at 38 k-points): 12 s on 16 vCPUs (Intel Xeon).", "r²SCAN single point with band energies (14 atoms, 72 k-points, bands at 9 k-points): 7 s on 4 vCPUs (AMD EPYC).", "r²SCAN+SOC single point with band energies (14 atoms, 36 k-points, with a search for the band edges over many further k-points): 25 s on 16 vCPUs (Intel Xeon).", "Together these used 11 vCPU-minutes."]}}